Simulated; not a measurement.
{"formula": "VCoNi6", "space_group": "Amm2", "property": "electric field gradients and quadrupole couplings", "method": {"name": "r²SCAN", "program": "our DFT code", "known_error": "In our tests on 74 crystals, none a known magnet or with a U, 83 quadrupole couplings lay typically 10% from the measured ones, but small ones can be far off, and in four salts with nearly degenerate d orbitals Fe's Mössbauer splittings were mostly 1.6 to 3 times too large."}, "notes": ["The gradients are for atoms at rest. Vzz is the tensor's principal value of largest size. A coupling is the size of eQVzz/h, for the isotope's tabulated quadrupole moment Q (Stone, IAEA, INDC(NDS)-0833, 2021). A site's number counts its element's sites in the structure's order.", "The gradient at Ni1, Ni2, Ni3 and Ni4 is less sure than the known error says. In our repeats of gradients over 0.3 × 10²¹ V/m² that passed our other checks, our DFT code's and VASP's sizes differed by over a quarter at 17 of 48 sites of Ni and 12 of 44 of Ir, against 4% of all others.", "The gradients are those of the magnetic state, whose order, uneven filling of the orbitals or slight distortion can give a site a gradient or an asymmetry that the structure's symmetry forbids. Where it makes a site's atoms differ, the largest is given. An NQR line leaves out the hyperfine field of that order, which would split it.", "The remaining notes are on the crystal's structure and ground state.", "r²SCAN puts the magnetic metals Cr, Fe and Co too low in energy beside many of their compounds, so one that has been made can seem unstable, most of all where that element is among its competing phases.", "r²SCAN can give a metal moments that are too large, or that the real one lacks, and can choose the wrong order."], "caution": "Some of these results are doubtful; see the notes after them.", "values": {"sites": {"V": {"Vzz_1e21_V_per_m2": -1.46, "asymmetry": 0.35, "Vzz_axis": "along a", "isotope": "51V", "quadrupole_coupling_size_MHz": 1.83, "highest_NQR_line_MHz": 0.387}, "Co": {"Vzz_1e21_V_per_m2": 0.75, "asymmetry": 0.58, "isotope": "59Co", "quadrupole_coupling_size_MHz": 7.57, "highest_NQR_line_MHz": 1.56}, "Ni1": {"Vzz_1e21_V_per_m2": -1.82, "asymmetry": 0.44, "isotope": "61Ni", "quadrupole_coupling_size_MHz": 7.14, "highest_NQR_line_MHz": 3.68}, "Ni2": {"Vzz_1e21_V_per_m2": 0.58, "asymmetry": 0.57, "isotope": "61Ni", "quadrupole_coupling_size_MHz": 2.29, "highest_NQR_line_MHz": 1.2}, "Ni3": {"Vzz_1e21_V_per_m2": 3.06, "asymmetry": 0.54, "isotope": "61Ni", "quadrupole_coupling_size_MHz": 12.0, "highest_NQR_line_MHz": 6.27}, "Ni4": {"Vzz_1e21_V_per_m2": -0.71, "asymmetry": 0.96, "isotope": "61Ni", "quadrupole_coupling_size_MHz": 2.78, "highest_NQR_line_MHz": 1.59}}}, "structure": {"cell": {"a": 3.461, "b": 7.111, "c": 6.987}, "sites": [["V", "2a", 0, 0, 0], ["Co", "2b", 0.5, 0, 0.2504], ["Ni", "2a", 0, 0, 0.4982], ["Ni", "2b", 0.5, 0, 0.75], ["Ni", "4d", 0, 0.25, 0.2492], ["Ni", "4e", 0.5, 0.2497, 0.4994]], "relaxed_in": "r²SCAN", "starting_structure": "a calculated one from the Alexandria database"}, "ground_state": {"method": "r²SCAN", "program": "our DFT code", "energy_above_hull_meV_per_atom": 52, "magnetic_order": "ferrimagnetic"}, "notes_on_the_results": {"notes": ["By Löwdin's projections, V's d orbitals hold 3.96 electrons, and dxy + dx²−y² − (dxz + dyz)/2 − dz² is −0.05, with z along the axis of Vzz. These counts move charge from anions to cations, so they compare only between sites with like neighbours, and to about 0.03 electron. A positive imbalance makes Vzz more positive, but uneven p orbitals, which aren't counted, often outweigh it.", "At Co, Ni1, Ni2, Ni3 and Ni4, a coarser mesh of k-points may change the gradient by up to a quarter, or by 0.04 × 10²¹ V/m² where it is small.", "Where the asymmetry is near 1, Vzz's sign and axis say little."]}, "run_times": {"this_property": ["Our DFT code, r²SCAN single point with electric field gradients, 2 runs (8 atoms, spin-polarised): 2.3 min (2,106 k-points) and 9.4 min (4,608 k-points) on 16 vCPUs (AMD EPYC).", "Our DFT code, r²SCAN single point (8 atoms, 1,008 k-points, spin-polarised): 76 s on 16 vCPUs (AMD EPYC).", "Together these used 3.4 vCPU-hours."]}}